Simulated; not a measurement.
{"formula": "NiZnSn", "space_group": "P4/nmm", "property": "band gap", "method": {"name": "HSE06, without phonons or spin–orbit coupling", "program": "dft", "known_error": "In our tests HSE06 closed several narrow gaps, of up to 0.3 eV, and an optical one of 0.75 eV. A zero can also be false where the real crystal has a lower symmetry."}, "caution": "The crystal's structure or ground state is in some doubt; see the notes after the results.", "values": {"band_gap_eV": 0.0, "band_gap_with_spin_orbit_eV": null}, "structure": {"origin_choice": 2, "cell": {"a": 4.086, "c": 5.874}, "sites": [["Ni", "2a", 0.75, 0.25, 0], ["Zn", "2c", 0.25, 0.25, 0.2508], ["Sn", "2c", 0.25, 0.25, 0.7144]], "relaxed_in": "r²SCAN", "starting_structure": "a calculated one from the Alexandria database"}, "ground_state": {"method": "r²SCAN", "program": "dft", "energy_above_hull_meV_per_atom": 62, "band_gap_eV": 0.0, "band_gap_with_spin_orbit_eV": 0.0, "magnetic_order": "none"}, "notes_on_the_results": {"notes": ["HSE06 with spin–orbit coupling wasn't run, since so plain a metal would have no gap with it either.", "The remaining notes are on the crystal's structure and ground state.", "The crystal's relaxation began in space group P2_1/m with 6 atoms in the primitive cell, and ended within 0.03 Å of the higher symmetry of space group P4/nmm.", "Another structure of this formula, one from OQMD in space group F-43m, lies 26 meV per atom below the crystal."]}, "run_times": {"this_property": ["HSE06 single point with band energies (6 atoms, 245 k-points, bands at 11 k-points): 20 s on 16 vCPUs (AMD EPYC)."]}}